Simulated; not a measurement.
{"formula": "LaPt4Zn2Al", "space_group": "R-3m", "property": "orbital make-up of the electronic states", "method": {"name": "r²SCAN, with Löwdin's projections of the states", "program": "our DFT code", "known_error": "In our tests on 61 crystals, our DFT code and VASP agreed within 0.05 eV on a centre and 1 point on a share nine times in ten, but another choice of orbitals often changes a share by 10 to 60% of itself, and typically moves a centre by 0.1 eV, or by 0.3 for an early metal's d and 0.7 for a metal's p."}, "notes": ["Our DFT code projects the states on free atoms' orbitals, made orthogonal by Löwdin's method, and our own script averages over energy, so counts and shares are approximate.", "A shell's centre is the mean energy of the middle 80% of its filled states, over all its element's atoms, and its marks are the means around their 10% and 90% points. Its count includes its share of the bonds, so a formally empty shell has one too.", "In our tests against measurement (in arXiv:1505.05245 and arXiv:2007.11150), r²SCAN put the d states of Zn and Cd 1.6 to 3.2 eV too high.", "Energies are from the Fermi level, and states are counted down to −12 eV, or −17 for La 5d, Zn 3d and Al 3p. A shell may have gaps between its marks, so its centre is a mean and needn't be a level. Weight in a distant band can pull a mark far out, and the centre too.", "Densities of states are of both spins, and are converged to about 5%, except beside narrow peaks and in dips. Those at the Fermi level are averaged over about 0.1 eV, so beside a steep edge they take in its tail.", "The d shell of La is wide enough to take in part of the neighbours' states, so its weight in the filled states and at the Fermi level can be too high.", "The f shell of La is empty in the free atom, so its count is mixed in from other states, and its weight in the filled states and at the Fermi level depends much on the projection.", "These states are calculated without spin–orbit coupling, which would split Pt 5d."], "caution": "Some of these results are doubtful; see the notes after them.", "structure": {"cell": {"a": 4.294, "c": 26.279}, "sites": [["La", "3a", 0, 0, 0], ["Pt", "6c", 0, 0, 0.1351], ["Pt", "6c", 0, 0, 0.4055], ["Zn", "6c", 0, 0, 0.2401], ["Al", "3b", 0, 0, 0.5]], "relaxed_in": "r²SCAN", "starting_structure": "a calculated one from the Alexandria database"}, "values": {"filled_shells": {"La 5d": {"electrons_per_atom": 2.2, "centre_eV": -2.37, "lower_mark_eV": -5.6, "upper_mark_eV": -0.3}, "La 4f": {"electrons_per_atom": 0.2, "centre_eV": -1.85, "lower_mark_eV": -4.3, "upper_mark_eV": -0.2}, "Pt 5d": {"electrons_per_atom": 9.2, "centre_eV": -3.38, "lower_mark_eV": -5.7, "upper_mark_eV": -1.7}, "Zn 3d": {"electrons_per_atom": 10.0, "centre_eV": -7.25, "lower_mark_eV": -7.5, "upper_mark_eV": -6.1}, "Al 3p": {"electrons_per_atom": 2.3, "centre_eV": -5.02, "lower_mark_eV": -8.0, "upper_mark_eV": -0.9}}, "states_at_the_fermi_level_per_eV_per_atom": 0.39, "mean_states_per_eV_per_atom_in_ranges_from_the_fermi_level": {"−1.5 to 0 eV": 0.46, "−0.3 to 0 eV": 0.51, "0 to 0.3 eV": 0.34, "0 to 1.5 eV": 0.34}, "shares_at_the_fermi_level_percent": {"Pt 5d": 25, "La 5d": 20, "Al 3p": 11, "La 4f": 3, "Zn 3d": 1, "the rest": 40}, "states_at_the_fermi_level_per_eV_per_atom_of_its_element": {"La 5d": 0.64, "La 4f": 0.098, "Pt 5d": 0.19, "Zn 3d": 0.015, "Al 3p": 0.34}}, "ground_state": {"method": "r²SCAN", "program": "our DFT code", "energy_above_hull_meV_per_atom": 72, "magnetic_order": "none"}, "notes_on_the_results": {"notes": ["Within 1.5 eV of the Fermi level the density of states, per eV and atom and averaged over about 0.1 eV, is highest (0.69) at −1.30 eV. Within 1.5 eV of the Fermi level it is lowest (0.22) at +0.95 eV.", "The rest of the states lies in shells that aren't named, such as most elements' outer s, or in no orbital, as between the atoms. At the Fermi level it is so large that the named shells are a poor description. Most metals' empty p shells aren't projected on, so their neighbours' counts and shares take in part of that weight."]}, "run_times": {"this_property": ["Our DFT code, r²SCAN single point with density of states (8 atoms, 10×10×10 k-mesh, 18×18×18 k-mesh for the density of states): 22 s on 16 vCPUs (AMD EPYC)."]}}